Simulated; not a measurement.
{"step": "TaCl5* → TaCl4* + Cl*", "covered_by": "C2H5*, 7 in the cell, or 5.0 a nm²", "face": "Al₃Ta(110)", "about": "Part of a network of reactions for the thermal atomic layer deposition of Al3Ta on itself. The slab was cut from the crystal at rev-vdW-DF2's lattice (a = 3.846, c = 8.550 Å), and is 8.1 Å thick, with its lowest 57% of atoms held and Al outermost. In rev-vdW-DF2 it had the lowest surface energy of 23 endings of 9 low-index faces that aren't polar, each in its smallest cell, at chemical potentials midway between those of the film's equilibria with its two neighbouring solids. In rev-vdW-DF2's tests of this slab with Cl, CO and an adatom, a finer k-mesh than the energies' moved an energy of adsorption by up to 0.01 eV (0.7%), a wider cell (where the site was the same) by 0.01 eV (0.6%), and more held layers by 0.04 eV (2.3%), where the percentages are of those energies' mean size.", "method": "Plane-wave PAW DFT in our DFT code. rev-vdW-DF2 made the structures and vibrations, from starts that learned potentials proposed, and r²SCAN+rVV10, optB88-vdW and RPBE are single points on those structures. optB88-vdW is close kin to rev-vdW-DF2, so their agreement shows little. RPBE has no dispersion, so it binds large fragments too weakly, to the slab and to each other. A star marks what is adsorbed. Energies are electronic, with no zero-point energy unless they say so. PET-MAD ran with D3 dispersion. The slab is Al66Ta18, with its lowest 48 atoms held, in a cell of 1.40 nm² by 30 Å, with a dipole correction. Its k-mesh is 2×2 shifted for structures and 3×3 for energies, which are extrapolated from a Gaussian smearing of 0.2 eV. Each energy had a search for lower electronic states. rev-vdW-DF2's also tested for a magnet, and the other methods have spin only where it found one. In a bond or a structure the slab's atoms are marked (s) and the layer's (l), and z is from the slab's highest atom under the layer alone. Atoms count as bonded within 1.22 times the sum of their covalent radii plus 0.1 Å, and hollows of different stacking aren't told apart. Wavenumbers are with the slab held still, so by the reduced mass the stretch of a bond to one of its atoms is too low, by up to about half where that atom is much the lighter. The layer is held still too, so the stretch of a heavy atom's bond to one of its light atoms can be several times too low. The layer's copies are spectators, and whatever the equation names is added to them. Every structure has that same count, which stay whole on the slab but are arranged anew, and its energy is taken against the layer alone, as its own search arranged it, which needn't be the lowest way. What is added can squeeze the spectators into the rest of a small cell, which can cost more than on a wide face at this coverage. Only a metal atom that is added, bare or in a complex, may bond to spectators, and not if one of its ligands is their like. Any other bond to one counts as another species, and so as another step. Whether such a layer would form, or last at a process's temperature, isn't tested here. Each reactant and product is at its lowest found, in a cell of its own with the whole layer. But TaCl5* was sought by landing the free molecule, so a lower form may lie behind a barrier. A path may pass through such a form, and the values still count from the given one.", "the_layer_alone_in_rev-vdW-DF2": {"copies_by_their_bonds": {"C to 1 Al": 7}}, "search": "The learned potential PET-MAD began 18 scans and 40 guesses with the bonds half made, tried tops in 96 further arrangements of the spectators, and refined the lowest. DFT tried 3 of its lowest paths, and a lower one may exist. Moves between sites, of the spectators too, are taken to be faster than the step.", "known_errors": ["Against 15 barriers of small molecules on Ru, Rh, Ir and NiAl, derived from measurements (three are those of functionals that match molecular beams, one of them RPBE), the mean absolute error was 0.41 eV (46% of the mean size) in rev-vdW-DF2, 0.50 (55%) in r²SCAN+rVV10, 0.35 (39%) in optB88-vdW and 0.16 (18%) in RPBE. On average rev-vdW-DF2 put the 7 from the gas 0.56 eV (77%) too low, the 5 splittings on the surface 0.29 eV (31%) too low and the 3 recombinations 0.28 eV (22%) too high. In rev-vdW-DF2, 29 differences between them of over 0.2 eV (0.87 on average) were 58% off, and 86% had the right sign. So rev-vdW-DF2 missed our pass mark (0.2 eV and 25%, with differences under 50% off and 85% right in sign). RPBE met it. Trends between faces are barely tested. No measured case had a halogen, a precursor or a large ligand, or was on Mo or a silicide.", "In all 26 whole reactions that were checked against tabulated enthalpies (of metal halides, carbonyls and RuO₄), all four methods put the way from the gaseous precursor to the film too far uphill, by a mean 1.6 to 1.9 eV a molecule (47% to 57% of the mean size). Their spread doesn't show this error, and how it's shared among the steps is unknown.", "That check is of clean faces. Among spectators only two values were checked, water's binding among O on Ru and CO's barrier to burning among O on Rh (with 0.44 of a layer, against the measured 0.5), and the mean absolute error was 0.18 eV (20% of the mean size) in rev-vdW-DF2, 0.33 (37%) in r²SCAN+rVV10, 0.18 (21%) in optB88-vdW and 0.27 (30%) in RPBE. These are too few for a pass.", "A lower arrangement may exist. A fragment that is no step's reactant has seldom had such a start.", "Of 161 random states and tops on covered faces, a search twice as long from another seed found one lower by over 0.1 eV for 29 (18%), by 1.12 eV at most, and only a higher one for 25. It found one for 1 of the 2 that had none.", "In 14 random cases with no spin in the narrower cells, VASP's r²SCAN+rVV10 gave the saddles' heights over their two ends within 0.008 eV of this program's on average (1.0% of their mean size), and 0.04 eV at worst."], "outcome": "In DFT a rough band between a minimum of the reactants and one of the products showed no saddle above both, so the top is the highest minimum on it.", "top_above_the_reactants_eV": {"covered": {"rev-vdW-DF2": 0.89, "r²SCAN+rVV10": 0.76, "optB88-vdW": 0.91, "RPBE": 1.12, "range": "0.36 eV, 39% of their mean size (0.15 eV without RPBE)"}, "clean": {"rev-vdW-DF2": 0.28, "r²SCAN+rVV10": 0.36, "optB88-vdW": 0.3, "RPBE": 0.31}}, "top_above_the_free_molecule_eV": {"covered": {"rev-vdW-DF2": 0.47, "r²SCAN+rVV10": 0.31, "optB88-vdW": 0.32, "RPBE": 1.42, "range": "1.11 eV, 176% of their mean size (0.16 eV without RPBE)", "signs": "agree"}, "clean": {"rev-vdW-DF2": -2.02, "r²SCAN+rVV10": -2.21, "optB88-vdW": -2.03, "RPBE": -0.62}}, "rise_of_the_top_from_the_clean_face_eV": {"rev-vdW-DF2": 2.49, "r²SCAN+rVV10": 2.51, "optB88-vdW": 2.35, "RPBE": 2.03, "range": "0.48 eV, 20% of their mean size (0.16 eV without RPBE)", "signs": "agree"}, "rates": {"about": "By transition-state theory, at kT/h over the highest in free energy of the top and the two sides, with no tunnelling, diffusion or count of equivalent paths. Where two fragments meet, a constant is per site, and is to be multiplied by both coverages. The adsorbate's atoms vibrate harmonically on a rigid slab, with imaginary modes and those under 50 cm⁻¹ raised to that, which understates the entropy of what is loosely bound. They leave out the layer's own vibrations and the entropy of its arrangements. The products apart have no energy here, so no rise to them is counted.", "°C": [200, 300, 400], "forward": {"rev-vdW-DF2_zero_point_change_to_the_top_eV": -0.02, "rev-vdW-DF2_prefactor_over_the_top_at_300_°C_per_s": "1.1e+14", "log10_rate_constant_per_s": {"rev-vdW-DF2": [4.6, 6.4, 7.6], "r²SCAN+rVV10": [6.0, 7.5, 8.6], "optB88-vdW": [4.4, 6.2, 7.4], "RPBE": [2.2, 4.4, 5.9], "range": [3.8, 3.1, 2.7], "range_without_RPBE": [1.6, 1.3, 1.2]}}, "from_the_gas": {"about": "Of an ideal gas that is trapped at every collision, and then either leaves or takes this step, on 15 sites a nm². It assumes a free way to where the path begins, which may be a ready hole in the layer, so the real chance may be orders of magnitude lower.", "collisions_per_site_and_s_at_10_Pa": [4300.0, 3900.0, 3600.0], "log10_chance_per_collision_if_the_way_in_is_free": {"rev-vdW-DF2": [-8.2, -7.1, -6.2], "r²SCAN+rVV10": [-6.4, -5.6, -4.9], "optB88-vdW": [-6.6, -5.7, -5.1], "RPBE": [-18.3, -15.4, -13.3], "range": [11.9, 9.8, 8.4], "range_without_RPBE": [1.8, 1.5, 1.3]}}}, "in_rev-vdW-DF2": {"apart": {"TaCl5*": "it lies clear of the slab"}, "along_the_path": {"before": {"eV_against_the_top_on_the_structures_mesh": -0.48, "parting_Ta1–Cl3_Å": 2.4, "bonded": "no bond to the slab"}, "top": {"eV_against_the_top_on_the_structures_mesh": 0.0, "parting_Ta1–Cl3_Å": 4.36, "bonded": "Cl to 2 Al"}, "after": {"eV_against_the_top_on_the_structures_mesh": 0.0, "parting_Ta1–Cl3_Å": 4.36, "bonded": "Cl to 2 Al"}}, "at_the_top": {"bonds_to_the_slab_Å": {"Cl3–Al(s)": [2.39, 2.44]}, "own_bonds_Å": {"Ta1–Cl2": 2.27, "Ta1–Cl4": 2.26, "Ta1–Cl5": 2.27, "Ta1–Cl6": 2.27}, "bader_charge_e": -0.77, "bader_charges_e": {"Ta1": 2.11, "Cl2": -0.51, "Cl3": -0.85, "Cl4": -0.5, "Cl5": -0.51, "Cl6": -0.5}, "work_function_eV": {"the_layer_alone": 4.51, "with_it": 4.25}, "moment_of_the_cell_μB": 0.91, "wavenumbers_cm-1": "6 18 24 25 26 32 65 70 91 95 97 99 110 218 372 396 398 403", "to_the_nearest_spectators_Å": ["Cl6–H(l) 2.77", "Cl3–H(l) 2.81", "Cl3–H(l) 2.94"], "structure_Å": "Ta1 0.00 0.00 5.87; Cl2 -2.10 -0.77 5.47; Cl3 1.20 0.27 1.68; Cl4 0.25 2.07 4.99; Cl5 0.35 0.11 8.10; Cl6 1.55 -1.39 4.98; Al(s) -0.14 0.11 -0.30; Al(s) 2.58 0.07 -0.31; H(l) 1.79 -3.97 4.00; H(l) 0.12 2.83 2.06; H(l) -1.65 -0.10 2.28"}}, "notes": ["TaCl5* is bound differently on the clean face (Ta to 4 Al and 1 Ta; Cl to 1 Al (×4)), so the two faces' values are of unlike states.", "The two faces' tops are bound in unlike ways, so their difference includes a change of path.", "In RPBE the reactant lies above the free molecule at this structure, so barriers and rates from that state mean little there."], "doubts": ["Some of these results are doubtful; see the notes after them."], "notes_on_the_results": {"doubts": ["The clean face's top had the program's warning on its electronic state: unconfirmed state."]}, "run_times": ["a search for a fragment's layers with the learned potential PET-MAD (210 atoms): 9,324 s on 16 vCPUs (AMD EPYC).", "anneals by molecular dynamics, and relaxations with a learned potential, and not DFT (133 atoms): 137 s on one shared H100.", "relaxations with a learned potential, and not DFT (133 atoms): 3 s on one shared H100.", "rev-vdW-DF2 relaxation of a slab in our DFT code, 5 runs (133 atoms): 172 to 977 s each on 16 vCPUs (AMD EPYC, Intel Xeon).", "rev-vdW-DF2 single point on a slab in our DFT code, with a search for lower electronic states, 3 runs (133 atoms): 73 to 488 s each on 16 vCPUs (AMD EPYC, Intel Xeon).", "a search for a fragment's poses with the learned potential PET-MAD (90 atoms): 1,023 s on 16 vCPUs (Intel Xeon).", "a search for a step's saddles with the learned potential PET-MAD, 2 runs (90 to 139 atoms): 543 to 3,239 s each on 16 vCPUs (AMD EPYC, Intel Xeon).", "a search for a fragment's poses among spectators with the learned potential PET-MAD (139 atoms): 1,091 s on 16 vCPUs (AMD EPYC).", "rev-vdW-DF2 search for a saddle and its ends in our DFT code, with the learned potential PET-MAD choosing the steps (139 atoms): 3,204 s on 16 vCPUs (Intel Xeon).", "r²SCAN+rVV10 single point on a slab in our DFT code, with a search for lower electronic states (133 atoms): 376 s on 16 vCPUs (Intel Xeon).", "optB88-vdW single point on a slab in our DFT code, with a search for lower electronic states (133 atoms): 72 s on 16 vCPUs (AMD EPYC).", "RPBE single point on a slab in our DFT code, with a search for lower electronic states (133 atoms): 68 s on 16 vCPUs (Intel Xeon).", "rev-vdW-DF2 single point on a slab in our DFT code, with a search for lower electronic states (139 atoms): 471 s on 32 vCPUs (Intel Xeon).", "r²SCAN+rVV10 single point on a slab in our DFT code, with a search for lower electronic states (139 atoms): 643 s on 32 vCPUs (AMD EPYC).", "optB88-vdW single point on a slab in our DFT code, with a search for lower electronic states (139 atoms): 177 s on 32 vCPUs (AMD EPYC).", "RPBE single point on a slab in our DFT code, with a search for lower electronic states (139 atoms): 318 s on 32 vCPUs (Intel Xeon).", "rev-vdW-DF2 force constants of an adsorbate by finite differences in our DFT code (139 atoms): 2,638 s on 16 vCPUs (Intel Xeon)."]}